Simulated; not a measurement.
{"formula": "C12H18N2O4", "space_group": "P2_1", "property": "Bader charges", "method": {"name": "r²SCAN+rVV10, with Bader's analysis of the density", "program": "our DFT code", "known_error": "In our tests on over 100 crystals, our DFT code's and VASP's mean charges of an element differed by 0.01 e in the median, and by about 0.3 e at most, in perchlorates, where our DFT code's match a calculation with all the electrons."}, "notes": ["Sites are numbered by element in the order of the structure's list, and are given only where an element's atoms differ by 0.05 e or more.", "A Bader charge is not an oxidation state: in a salt it's usually smaller, and in an alloy it also counts how the atoms share the space.", "Our own script averages the atoms' charges, and gives any maximum of the density on a bond between two like atoms of a non-metal or metalloid to those atoms.", "The remaining notes are on the crystal's structure and ground state.", "In a crystal of molecules, the gap in r²SCAN+rVV10 was typically 35 to 45% narrower than by G₀W₀ in our tests."], "caution": "The crystal's structure or ground state is in some doubt; see the notes after the results.", "values": {"mean_charges_e": {"C": 0.46, "H": 0.04, "O": -1.18, "N": -0.76}, "charges_of_unlike_sites_e": {"C1": -0.02, "C2": 0.0, "C3": 1.5, "C4": 0.07, "C5": 0.52, "C6": -0.01, "C7": 1.01, "C8": -0.02, "C9": 0.51, "C10": 0.21, "C11": 0.2, "C12": 1.5, "H1": 0.02, "H2": 0.07, "H3": 0.07, "H4": -0.01, "H5": 0.04, "H6": 0.03, "H7": 0.02, "H8": 0.07, "H9": 0.07, "H10": 0.0, "H11": 0.03, "H12": 0.04, "H13": 0.13, "H14": 0.01, "H15": 0.08, "H16": 0.07, "H17": 0.03, "H18": 0.01, "O1": -1.24, "O2": -1.13, "O3": -1.23, "O4": -1.13, "N1": -0.95, "N2": -0.58}, "mean_basin_volumes_Å3": {"C": 7.6, "H": 6.3, "O": 15.7, "N": 11.3}}, "structure": {"cell": {"a": 5.985, "b": 7.62, "c": 13.125, "beta": 101.73}, "sites": [["C", "2a", 0.0708, 0, 0.0916], ["C", "2a", 0.0481, 0.1049, 0.4134], ["C", "2a", 0.0945, 0.1035, 0.5303], ["C", "2a", 0.1529, 0.5999, 0.9402], ["C", "2a", 0.235, 0.432, 0.2093], ["C", "2a", 0.2596, 0.0236, 0.3841], ["C", "2a", 0.2911, 0.535, 0.0437], ["C", "2a", 0.2964, 0.5852, 0.857], ["C", "2a", 0.3497, 0.0896, 0.8439], ["C", "2a", 0.406, 0.1233, 0.7388], ["C", "2a", 0.3911, 0.5423, 0.2888], ["C", "2a", 0.4006, 0.9564, 0.4849], ["H", "2a", 0.0415, 0.8594, 0.0992], ["H", "2a", 0.0126, 0.2392, 0.3862], ["H", "2a", 0.1057, 0.5265, 0.6133], ["H", "2a", 0.1628, 0.0463, 0.1672], ["H", "2a", 0.0867, 0.3899, 0.2397], ["H", "2a", 0.1814, 0.0168, 0.0359], ["H", "2a", 0.1159, 0.7386, 0.9513], ["H", "2a", 0.1927, 0.1567, 0.8508], ["H", "2a", 0.222, 0.915, 0.3293], ["H", "2a", 0.2094, 0.6456, 0.7843], ["H", "2a", 0.3259, 0.3153, 0.1907], ["H", "2a", 0.3228, 0.9487, 0.8533], ["H", "2a", 0.3135, 0.6109, 0.345], ["H", "2a", 0.33, 0.4477, 0.8418], ["H", "2a", 0.352, 0.2472, 0.7013], ["H", "2a", 0.363, 0.1205, 0.3532], ["H", "2a", 0.359, 0.4019, 0.0357], ["H", "2a", 0.4609, 0.6495, 0.8817], ["O", "2a", 0.0198, 0.6671, 0.4126], ["O", "2a", 0.1475, 0.5287, 0.1169], ["O", "2a", 0.4237, 0.3724, 0.5019], ["O", "2a", 0.4762, 0.6519, 0.0735], ["N", "2a", 0.2962, 0.012, 0.5644], ["N", "2a", 0.378, 0.9675, 0.6689]], "relaxed_in": "r²SCAN+rVV10", "starting_structure": "a measured one from the Crystallography Open Database"}, "ground_state": {"method": "r²SCAN+rVV10", "program": "our DFT code", "energy_above_hull_meV_per_atom": 225, "magnetic_order": "none"}, "notes_on_the_results": {"notes": ["The remaining notes are on the crystal's structure and ground state.", "Its volume ends 5% smaller than in the measured structure from which it began. The calculation leaves out thermal and zero-point expansion.", "Another structure of this formula, a measured one (COD 2210806) in space group C2/c, made of separate C₆H₉O₂N molecules, lies 65 meV per atom below the crystal."]}, "run_times": {"this_property": ["Our DFT code, r²SCAN+rVV10 single point with Bader charges (72 atoms, 72 k-points): 48 s on 16 vCPUs (Intel Xeon)."]}}